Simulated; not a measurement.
{"what": "Modifying a surface, as before an etch: added F, on bare Ag(111)", "coverage": "18 F atoms in the cell, which is 20.8 per nm², or 3/2 for each (1×1) cell of the unreconstructed face", "series": "The coverage changes, through 1, 3, 4, 6, 9, 12, 18 and 24 in the cell.", "method": "Plane-wave PAW DFT in our DFT code, with a smooth cutoff centred on 570 eV, a shifted 4×4 mesh, a dipole correction, and Gaussian smearing of 0.2 eV, extrapolated to zero. Slabs and gases were relaxed in r²SCAN+rVV10. RPBE and rev-vdW-DF2 are single points on the r²SCAN+rVV10 structures and lattice, and of those only rev-vdW-DF2 has dispersion. The cell keeps the untreated lattice, so a modified layer can be strained. Energies have no zero-point, thermal or spin–orbit terms, and none is a barrier. Each slab's energy had a search for lower electronic states, spin-polarised ones included. Each gas is the lowest of a few shapes, in each functional's own lowest spin, which needn't be the measured ground state.", "starting_surface": "Ag₆₀, over 86.3 Å². The slab was cut from the bulk crystal, with 5 atomic layers. The lowest 2 are held at the bulk's places.", "search": "Basin hopping with short anneals, on the learned potentials PET-MAD-XS and PET-MAD-S (1.6), which have no spin, tried 28,408 structures, with the added atoms on the surface, in its bonds and beneath it. From the lowest, 400 more were tried on another learned potential. The lowest structures on like materials and with other added elements were also tried here, first on a learned potential. The surface's own atoms could move, but none was added or lost. A structure didn't count if a molecule had come off, if two like added atoms had bonded, if one lay among the held atoms, or if it stood over 6 Å above the starting top. DFT calculated 20 of them and relaxed 12, with PET-MAD-S choosing the optimiser's steps. DFT ranked them without spin, apart from the few that had a search for lower states. The lowest in this cell needn't be the real surface's form, nor one that it can reach.", "known_errors": "This kind's check against measurements passed for structures, and missed for energies and levels. In r²SCAN+rVV10, 25 bond lengths of adatoms on metals, Si and Ge were off by a mean 1.3% (0.03 Å), and the commonest site was right in all 30 layers, though for I on Ni(100) the lowest structure was a rebuilt one, and not the measured overlayer. It overbound H, O, Cl and I on metals by a mean 12% of the bond to the free atom (0.41 eV in 14 cases, against a mark of 8%), and by 28% in the four with a halogen. On those 14, rev-vdW-DF2 erred by 12% and RPBE by 5%. They take the lowest calculated coverage, which can be below the measured one. In r²SCAN+rVV10, eight changes of a work function, ionisation energy or electron affinity were off by a mean 38% (0.51 eV, against a mark of 25%), and 11 of 12 measured signs were right. The largest error was 87% (2.6 eV), for O on diamond, where the search found a rebuilt layer that the real surface needn't have. Against nine measured enthalpies of reactions among main-group gases, the bare electronic energies were off by a mean 2% (0.16 eV) in r²SCAN+rVV10, 8% in RPBE, 5% in rev-vdW-DF2 and 2% in HSE06. Against four of tungsten's fluorides, which also lack spin–orbit coupling, r²SCAN+rVV10 overbound by a mean 7% (0.9 eV). Removal energies haven't been checked against measurements, and aren't etch rates. They can jump by several eV between coverages, with how well the hole heals. Of about 1,600 whose remaining atoms another calculation also reached, a fifth were over 10% lower with the rest in its lowest known form. RPBE's removal energies can be far below the others'. In one test each on Si, TiN and HfO₂, relaxing the slabs in RPBE at its own volume raised them by 1, 5 and 19% (up to 0.65 eV), which closed under a fifth of that difference. A second search, twice as hard and from another seed, ended over 0.05 eV a cell above or below the first in 3 of 78 plain overlayers, and in 33 of 76 rebuilt layers. Those 33 differed by a median 3% of the mean reaction energy (0.04 eV), and four by over 10%. On the same structures and one k-point, VASP differed from our DFT code by a mean 0.7% in both 173 reaction energies (0.01 eV) and 100 removal energies (0.03 eV). Lower structures can still have been missed. A rebuilt layer's shift of levels depends on the structure that its search ended in, which all the methods share. In 76 such layers a second search moved it by a mean 22% (0.24 eV) in r²SCAN+rVV10, and by up to 2 eV, with a change of sign. It moved 78 plain overlayers' shifts by a mean 4%, and seven of those by 0.05 to 0.5 eV. ", "lowest_structure_in_r²SCAN+rVV10": "Back bonds broken in the cell: 72. Added atoms that lie beneath a neighbour: 12. Atoms other than H, N, O, S and halogens that lie over 1.2 Å from the starting places that they best match: 24 Ag (up to 2.1 Å). With so many moved, another matching of the atoms could give far fewer broken and new bonds. New bonds among the surface's own atoms: 36 Ag–Ag. The added atoms have parted a group of 24 of its own atoms from the rest, so which atom came from where is unsure.", "reaction_energies_eV (negative is downhill)": [{"reaction": "1/2 F₂(g) → F(surface)", "mean_from_the_starting_surface": {"r²SCAN+rVV10": -2.61, "RPBE": -1.89, "rev-vdW-DF2": -2.23}, "methods_on_its_sign": "they agree", "mean_from_12_to_18_in_the_cell": {"r²SCAN+rVV10": -2.74, "RPBE": -1.74, "rev-vdW-DF2": -2.27}}, {"reaction": "F(g) → F(surface)", "mean_from_the_starting_surface": {"r²SCAN+rVV10": -3.47, "RPBE": -2.87, "rev-vdW-DF2": -3.41}, "methods_on_its_sign": "they agree"}, {"reaction": "HF(g) → F(surface) + 1/2 H₂(g)", "mean_from_the_starting_surface": {"r²SCAN+rVV10": 0.2, "RPBE": 0.81, "rev-vdW-DF2": 0.48}, "methods_on_its_sign": "they agree"}], "taking_off_an_atom": {"about": "The energy to take one atom of the surface into the gas, alone or with ligands from within 5 Å. PET-MAD-S ranked up to 12 unlike atoms that have enough within that reach, mostly with only their own and the nearest others, and DFT relaxed what the easiest of those left behind. That had no further search, so each value is an upper bound on its reaction's energy in this cell. A lone atom was taken from a modified site. Bonds and moves are net changes, since a like atom can drop into the hole. Only these products were tried.", "from_this_surface": [{"leaves_as": "Ag(g)", "its_unpaired_electrons_in_r²SCAN+rVV10": 1, "energy_eV": {"r²SCAN+rVV10": 3.65, "RPBE": 2.07, "rev-vdW-DF2": 3.12}, "methods_on_the_sign": "they agree", "bonds_cut": {"Ag–Ag": 9, "Ag–F": 2}, "net_bonds_gained_by_the_rest": {"Ag–F": 1}, "atoms_tried": 10, "largest_move_of_the_rest_Å": 1.73}], "from_the_starting_surface": [{"leaves_as": "Ag(g)", "its_unpaired_electrons_in_r²SCAN+rVV10": 1, "energy_eV": {"r²SCAN+rVV10": 3.88, "RPBE": 2.57, "rev-vdW-DF2": 3.41}, "methods_on_the_sign": "they agree", "bonds_cut": {"Ag–Ag": 9}, "atoms_tried": 1, "largest_move_of_the_rest_Å": 0.06}]}, "the_modified_layer": {"about": "All in r²SCAN+rVV10, as means over each group. For the surface's own atoms, two numbers are the values before and after the modification. Bonds are judged by distance. A back bond joins two of the starting surface's atoms, other than H and terminal groups, and counts as broken once it's 25% longer or another atom has gone into it. ICOHP (more negative for a stronger covalent bond, and not a bond energy) and the bond order ICOBI come from our DFT code's own, still provisional projection, and compare only between bonds of the same elements. Bader's charges are left out where their basins are in doubt. Löwdin's depend on the projection, and show only trends.", "added_atoms": [{"atoms": "12 F, bonded to 6 Ag, with at least one of those over 0.6 Å above it", "height_over_those_Å": 0.0, "Bader_charge_e": -0.73, "Löwdin_charge_e": -0.69, "F–Ag": {"length_Å": 2.445, "range_Å": [2.37, 2.49], "ICOHP_eV": -0.48, "ICOBI": 0.06}}, {"atoms": "6 F, bonded to 3 Ag", "height_over_those_Å": 1.47, "Bader_charge_e": -0.68, "Löwdin_charge_e": -0.66, "F–Ag": {"length_Å": 2.257, "range_Å": [2.17, 2.36], "ICOHP_eV": -0.91, "ICOBI": 0.12}}], "lowest_and_highest_added_atom_over_the_starting_top_Å": [-2.99, 2.64], "mean_distance_to_the_nearest_like_added_atom_Å": {"F": 2.94}, "the_surface's_atoms": [{"atoms": "6 Ag, bonded to 1 F of the added atoms", "rise_Å": 1.08, "Bader_charge_e": [-0.02, 0.29], "change_of_Löwdin_charge_e": 0.3, "back_bonds_an_atom": {"before": 9.0, "kept": 6.0, "broken": 3.0, "new": {"Ag": 3.0}}, "kept_back_bonds": {"to": "Ag", "length_Å": [2.882, 2.836], "ICOHP_eV": [-0.64, -0.63], "ICOBI": [0.104, 0.101]}}, {"atoms": "6 Ag, bonded to 2 F of the added atoms", "rise_Å": 1.15, "Bader_charge_e": [-0.02, 0.39], "change_of_Löwdin_charge_e": 0.39, "back_bonds_an_atom": {"before": 9.0, "kept": 5.8, "broken": 3.2, "new": {"Ag": 3.2}}, "kept_back_bonds": {"to": "Ag", "length_Å": [2.881, 2.86], "ICOHP_eV": [-0.63, -0.58], "ICOBI": [0.101, 0.095]}}, {"atoms": "24 Ag, bonded to 3 F of the added atoms", "rise_Å": 0.57, "Bader_charge_e": [0.01, 0.35], "change_of_Löwdin_charge_e": 0.27, "back_bonds_an_atom": {"before": 12.0, "kept": 7.5, "broken": 4.5, "new": {"Ag": 1.5}}, "kept_back_bonds": {"to": "Ag", "length_Å": [2.881, 2.866], "ICOHP_eV": [-0.6, -0.58], "ICOBI": [0.082, 0.09]}}], "broken_back_bonds_in_the_cell": 72}, "levels_eV": {"work_function_before_and_after": {"r²SCAN+rVV10": [4.5, 7.01], "RPBE": [4.26, 6.68], "rev-vdW-DF2": [4.74, 7.11]}, "its_change": {"r²SCAN+rVV10": 2.51, "RPBE": 2.42, "rev-vdW-DF2": 2.37}}, "other_structures": {"others_that_r²SCAN+rVV10_relaxed_to_within_0.01_to_0.2_eV_a_cell": 7}, "structure": {"about": "Relaxed in r²SCAN+rVV10, in Cartesian Å, and without its 24 deepest atoms.", "cell": [[9.985, 0.0, 0.0], [-4.993, 8.648, 0.0], [0.0, 0.0, 29.0]], "added": ["F -0.68 7.29 14.04", "F 1.66 0.16 14.04", "F 6.00 4.14 13.97", "F 3.34 5.77 13.96", "F 8.19 0.21 13.96", "F 0.71 4.12 13.95", "F 3.33 0.00 8.52", "F 5.83 4.32 8.49", "F 0.84 4.32 8.46", "F 8.32 0.01 8.46", "F -1.69 5.76 8.44", "F 3.32 5.77 8.44", "F 5.82 1.43 8.44", "F 0.85 1.45 8.43", "F 3.35 2.88 8.43", "F 5.82 7.21 8.42", "F 0.82 7.21 8.41", "F -1.65 2.88 8.40"], "others": ["Ag -2.50 7.17 12.61", "Ag 5.06 5.78 12.55", "Ag 2.41 7.23 12.54", "Ag 4.98 8.61 12.52", "Ag 2.51 4.26 12.52", "Ag 5.01 0.06 12.51", "Ag 0.02 5.75 12.51", "Ag 2.52 1.48 12.51", "Ag 4.95 2.85 12.49", "Ag -2.39 4.33 12.46", "Ag -0.04 2.75 12.44", "Ag 7.42 1.54 12.42", "Ag -0.84 7.18 10.27", "Ag -3.33 5.81 10.27", "Ag -3.35 8.63 10.27", "Ag 4.15 7.19 10.26", "Ag 1.66 5.77 10.24", "Ag 4.17 1.45 10.24", "Ag 4.14 4.34 10.24", "Ag 1.69 2.87 10.22", "Ag 1.64 8.61 10.22", "Ag -0.83 4.32 10.21", "Ag 9.16 1.42 10.19", "Ag 6.67 2.89 10.19", "Ag -2.49 7.22 6.67", "Ag 4.99 5.76 6.66", "Ag 2.51 1.43 6.66", "Ag -0.01 8.65 6.66", "Ag 2.49 4.32 6.65", "Ag 0.00 5.76 6.65", "Ag 4.99 8.65 6.65", "Ag 2.50 7.21 6.65", "Ag 5.00 2.89 6.65", "Ag 7.48 4.33 6.65", "Ag 7.49 1.43 6.64", "Ag 0.01 2.88 6.64"]}, "run_times": ["r²SCAN+rVV10 relaxation of the starting surface in our DFT code, with other functionals' single points (60 atoms): 1,035 s on 16 vCPUs (AMD EPYC).", "r²SCAN+rVV10 relaxations of a gas in our DFT code, with other functionals' single points, 5 runs (1 to 2 atoms): 29 to 1,851 s each on 8 vCPUs (AMD EPYC).", "relaxations with the treatment undone, on the learned potential PET-MAD-S (1.6): 17 s on 32 vCPUs (AMD EPYC 9755).", "r²SCAN+rVV10 relaxations of the surfaces that products leave behind, in our DFT code, with other functionals' single points, 2 runs (59 to 77 atoms): 580 to 1,600 s each on 32 vCPUs (AMD EPYC, Intel Xeon 6975P-C).", "basin hopping on the learned potentials PET-MAD-XS and PET-MAD-S (1.6), 2 runs (78 atoms): 2,257 to 3,266 s each on 16 vCPUs (Intel Xeon).", "random changes to structures, with no calculation, 2 runs: 6 to 7 s each on 4 vCPUs (AMD EPYC).", "relaxations with a learned potential, and not DFT, 5 runs (78 atoms): 1 to 15 s each on one shared H100.", "r²SCAN+rVV10 relaxations of a coverage's candidates in our DFT code, with other functionals' single points (78 atoms): 1,999 s on 32 vCPUs (AMD EPYC)."]}